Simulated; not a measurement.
{"formula": "Ag3GeBr2F6", "space_group": "C2/m", "property": "Bader charges", "method": {"name": "r²SCAN, with Bader's analysis of the density", "program": "our DFT code", "known_error": "In our tests on over 100 crystals, our DFT code's and VASP's mean charges of an element differed by 0.01 e in the median, and by about 0.3 e at most, in perchlorates, where our DFT code's match a calculation with all the electrons."}, "notes": ["Sites are numbered by element in the order of the structure's list, and are given only where an element's atoms differ by 0.05 e or more.", "A Bader charge is not an oxidation state: in a salt it's usually smaller, and in an alloy it also counts how the atoms share the space.", "Our own script averages the atoms' charges, and gives any maximum of the density on a bond between two like atoms of a non-metal or metalloid to those atoms.", "Electrons between the atoms, as in an electride, count as an atom's unless the density has a maximum there.", "The remaining notes are on the crystal's structure and ground state.", "Without a U, r²SCAN can turn an insulating oxide or halide with moments into a metal.", "r²SCAN can give a metal moments that are too large, or that the real one lacks, and can choose the wrong order."], "caution": "The crystal's structure or ground state is in some doubt; see the notes after the results.", "values": {"mean_charges_e": {"Ag": 0.77, "Ge": 2.79, "Br": -0.3, "F": -0.75}, "charges_of_unlike_sites_e": {"Ag1": 0.89, "Ag2": 0.71}, "mean_basin_volumes_Å3": {"Ag": 18.7, "Ge": 5.5, "Br": 28.0, "F": 14.0}}, "structure": {"cell": {"a": 12.985, "b": 6.335, "c": 4.896, "beta": 88.8}, "sites": [["Ag", "2a", 0, 0, 0], ["Ag", "4f", 0.25, 0.25, 0.5], ["Ge", "2d", 0, 0.5, 0.5], ["Br", "4i", 0.1927, 0, 0.1152], ["F", "4i", 0.3854, 0, 0.7113], ["F", "8j", 0.0582, 0.295, 0.7058]], "relaxed_in": "r²SCAN", "starting_structure": "a calculated one from the Alexandria database"}, "ground_state": {"method": "r²SCAN", "program": "our DFT code", "energy_above_hull_meV_per_atom": 5, "magnetic_order": "ferromagnetic", "kind_of_order_is_decided_in_this_method": false}, "notes_on_the_results": {"notes": ["The remaining notes are on the crystal's structure and ground state.", "The magnetic order is undecided, since the lowest states are too close to rank with confidence.", "The ground state's Fermi level lies about 0.4 eV below a gap of about 2.3 eV, with 1 hole between them for every 12 atoms."]}, "run_times": {"this_property": ["Our DFT code, r²SCAN single point with Bader charges (12 atoms, 512 k-points, spin-polarised): 55 s on 16 vCPUs (Intel Xeon)."]}}